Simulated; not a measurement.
{"formula": "BiSn4Se5", "space_group": "I4", "property": "electric field gradients and quadrupole couplings", "method": {"name": "r²SCAN+rVV10", "program": "dft", "known_error": "In our tests on 74 crystals, 83 quadrupole couplings of various elements lay typically 10% from the measured ones, and within 25% four times in five, though small ones can be far off."}, "notes": ["The gradients are for atoms at rest. Vzz is the tensor's principal value of largest size. A coupling is the size of eQVzz/h, for the isotope's tabulated quadrupole moment Q (Stone, IAEA, INDC(NDS)-0833, 2021, and for Bi arXiv:2503.19488). A site's number counts its element's sites in the structure's order. The gradients are calculated with harder PAW data than usual, which can change the gradients at elements other than Bi by about a tenth.", "Spin–orbit coupling is left out, which can move the gradients at and beside Bi and Sn. In our tests it moved some heavy elements' by next to nothing, and Bi's in Bi₂Se₃ by over half."], "caution": "Some of these results are doubtful; see the notes after them.", "structure": {"cell": {"a": 9.46, "c": 6.124}, "sites": [["Bi", "2a", 0, 0, 0], ["Sn", "8c", 0.1017, 0.2975, 0.5064], ["Se", "2a", 0, 0, 0.4863], ["Se", "8c", 0.1003, 0.2983, 0.0418]], "relaxed_in": "r²SCAN+rVV10", "starting_structure": "a calculated one from the Alexandria database"}, "values": {"sites": {"Bi": {"Vzz_1e21_V_per_m2": -57.5, "asymmetry": 0.0, "Vzz_axis": "along c (towards a neighbouring Se)", "isotope": "209Bi", "quadrupole_coupling_size_MHz": 587, "highest_NQR_line_MHz": 97.8}, "Sn": {"Vzz_1e21_V_per_m2": -3.57, "asymmetry": 0.18}, "Se1": {"Vzz_1e21_V_per_m2": 4.07, "asymmetry": 0.0}, "Se2": {"Vzz_1e21_V_per_m2": 3.21, "asymmetry": 0.25}}}, "ground_state": {"method": "r²SCAN+rVV10", "program": "dft", "energy_above_hull_meV_per_atom": 85, "magnetic_order": "none"}, "notes_on_the_results": {"notes": ["At Bi, a coarser mesh of k-points changes the gradient by 12%.", "By Löwdin's projections, Bi's p orbital along the axis of Vzz holds 1.00 electrons, and the two across it 0.77 each on average. These counts move charge from anions to cations, so they compare only between sites with like neighbours, and to about 0.03 electron. In our tests such counts followed large changes of a gradient, but not always those of about 10%.", "At Sn, Se1 and Se2, a coarser mesh of k-points may change the gradient by up to a quarter, or by 0.04 × 10²¹ V/m² where it is small."]}, "run_times": {"this_property": ["r²SCAN+rVV10 single point with electric field gradients, 2 runs (10 atoms, 800 eV cutoff): 79 s (768 k-points) and 1.7 min (1,440 k-points) on 16 vCPUs (AMD EPYC).", "r²SCAN+rVV10 single point (10 atoms, 320 k-points): 21 s on 16 vCPUs (AMD EPYC).", "Together these used 53 vCPU-minutes."]}}